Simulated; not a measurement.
{"formula": "C9H5N2NiS2", "space_group": "C2/c", "property": "orbital make-up of the electronic states", "method": {"name": "r²SCAN+rVV10, with Löwdin's projections of the states", "program": "our DFT code", "known_error": "In our tests on 61 crystals, our DFT code and VASP agreed within 0.05 eV on a centre and 1 point on a share nine times in ten, but another choice of orbitals often changes a share by 10 to 60% of itself, and typically moves a centre by 0.1 eV, or by 0.3 for an early metal's d and 0.7 for a metal's p."}, "notes": ["Our DFT code projects the states on free atoms' orbitals, made orthogonal by Löwdin's method, and our own script averages over energy, so counts and shares are approximate.", "A shell's centre is the mean energy of the middle 80% of its filled states, over all its element's atoms, and its marks are the means around their 10% and 90% points. Its count includes its share of the bonds, so a formally empty shell has one too.", "What a shell has below the lowest energy that is counted, as in the 2s bands of N, O and F, is left out, so its count can be short.", "Energies are from the valence-band top, and states are counted down to −12 eV. A shell may have gaps between its marks, so its centre is a mean and needn't be a level. Weight in a distant band can pull a mark far out, and the centre too.", "The shares of the highest filled and the lowest empty state are means over any states that are degenerate with them. Those within 0.3 eV can differ, since a flatter band nearby can outweigh that state.", "The rest of the states lies in shells that aren't named, such as most elements' outer s, or in no orbital, as between the atoms. Most metals' empty p shells aren't projected on, so their neighbours' counts and shares take in part of that weight.", "The remaining notes are on the crystal's structure and ground state.", "Without a U, the gap in r²SCAN+rVV10 of a compound with moments on an open d shell can be several times too narrow.", "r²SCAN+rVV10 can choose the wrong magnetic order, or give one to a crystal that really has none."], "values": {"filled_shells": {"Ni 3d": {"electrons_per_atom": 8.5, "centre_eV": -2.74, "lower_mark_eV": -4.8, "upper_mark_eV": -1.5}, "C 2p": {"electrons_per_atom": 2.6, "centre_eV": -5.78, "lower_mark_eV": -9.9, "upper_mark_eV": -2.3}, "N 2p": {"electrons_per_atom": 3.5, "centre_eV": -4.21, "lower_mark_eV": -5.5, "upper_mark_eV": -2.8}, "H 1s": {"electrons_per_atom": 0.6, "centre_eV": -7.21, "lower_mark_eV": -9.7, "upper_mark_eV": -5.0}, "S 3p": {"electrons_per_atom": 4.2, "centre_eV": -3.48, "lower_mark_eV": -6.7, "upper_mark_eV": -1.2}}, "shares_within_0.3_eV_of_the_valence_band_top_percent": {"C 2p": 37, "S 3p": 36, "Ni 3d": 21, "N 2p": 4, "the rest": 1}, "shares_within_0.3_eV_of_the_conduction_band_bottom_percent": {"Ni 3d": 37, "C 2p": 33, "S 3p": 26, "N 2p": 2, "the rest": 3}, "shares_of_the_highest_filled_state_percent": {"C 2p": 38, "S 3p": 37, "Ni 3d": 20, "N 2p": 4, "the rest": 2}, "shares_of_the_lowest_empty_state_percent": {"Ni 3d": 41, "C 2p": 33, "S 3p": 23, "N 2p": 2, "the rest": 1}}, "structure": {"cell": {"a": 17.111, "b": 8.309, "c": 14.303, "beta": 109.23}, "sites": [["Ni", "8f", 0.098, 0.2493, 0.1607], ["C", "8f", 0.0159, 0.0353, 0.8784], ["C", "8f", 0.047, 0.1916, 0.8753], ["C", "8f", 0.0675, 0.0902, 0.4228], ["C", "8f", 0.129, 0.4895, 0.1768], ["C", "8f", 0.1533, 0.0681, 0.4688], ["C", "8f", 0.1632, 0.4158, 0.2712], ["C", "8f", 0.1655, 0.4175, 0.1094], ["C", "8f", 0.2159, 0.2906, 0.2605], ["C", "8f", 0.2189, 0.2943, 0.1609], ["N", "8f", 0.072, 0.32, 0.8705], ["N", "8f", 0.2241, 0.0523, 0.5063], ["H", "8f", 0.0829, 0.4162, 0.6587], ["H", "8f", 0.1475, 0.4437, 0.3364], ["H", "8f", 0.1513, 0.4474, 0.0323], ["H", "8f", 0.2467, 0.2875, 0.8695], ["H", "8f", 0.2483, 0.2067, 0.3179], ["S", "8f", 0.0289, 0.2819, 0.4196], ["S", "8f", 0.0885, 0.0016, 0.6793]], "relaxed_in": "r²SCAN+rVV10", "starting_structure": "a measured one from the Crystallography Open Database"}, "ground_state": {"method": "r²SCAN+rVV10", "program": "our DFT code", "energy_above_hull_meV_per_atom": 381, "magnetic_order": "antiferromagnetic"}, "notes_on_the_results": {"notes": ["The remaining notes are on the crystal's structure and ground state.", "Its volume ends 5% smaller than in the measured structure from which it began. The calculation leaves out thermal and zero-point expansion."]}, "run_times": {"this_property": ["Our DFT code, r²SCAN+rVV10 single point with density of states (76 atoms, 48 k-points, 256-point k-mesh for the density of states, spin-polarised): 24 min on 16 vCPUs (Intel Xeon)."]}}